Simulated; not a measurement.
{"formula": "BaTiO3", "space_group": "C2/c", "property": "electric field gradients and quadrupole couplings", "method": {"name": "r²SCAN", "program": "dft", "known_error": "In our tests on 74 crystals, 83 quadrupole couplings of various elements lay typically 10% from the measured ones, and within 25% four times in five, though small ones can be far off."}, "notes": ["The gradients are for atoms at rest. Vzz is the tensor's principal value of largest size. A coupling is the size of eQVzz/h, for the isotope's tabulated quadrupole moment Q (Stone, IAEA, INDC(NDS)-0833, 2021). A site's number counts its element's sites in the structure's order.", "The remaining notes are on the crystal's structure and ground state.", "The crystal lies 136 meV per atom above another structure of this formula, a measured one (COD 9016624) in space group R3m.", "In a wide-gap oxide of Ti, V, Nb, Ta, Mo or W, the gap in r²SCAN is typically 0 to 15% below the measured edge of absorption, by our tests."], "structure": {"cell": {"a": 10.961, "b": 11.136, "c": 5.172, "beta": 91}, "sites": [["Ba", "8f", 0.2194, 0.115, 0.3095], ["Ti", "4e", 0, 0.4298, 0.25], ["Ti", "4e", 0, 0.7903, 0.25], ["O", "8f", 0.0644, 0.2905, 0.4689], ["O", "8f", 0.1084, 0.4695, 0.9721], ["O", "8f", 0.1294, 0.117, 0.8328]], "relaxed_in": "r²SCAN", "starting_structure": "a calculated one from the Alexandria database"}, "values": {"sites": {"Ba": {"Vzz_1e21_V_per_m2": 14.7, "asymmetry": 0.68, "isotope": "137Ba", "quadrupole_coupling_size_MHz": 83.7, "highest_NQR_line_MHz": 45.0}, "Ti1": {"Vzz_1e21_V_per_m2": -5.16, "asymmetry": 0.18, "Vzz_axis": "at 31° to its shortest bond (to O)", "isotope": "49Ti", "quadrupole_coupling_size_MHz": 30.8, "highest_NQR_line_MHz": 6.58}, "Ti2": {"Vzz_1e21_V_per_m2": -5.11, "asymmetry": 0.19, "Vzz_axis": "at 57° to its shortest bond (to O)", "isotope": "49Ti", "quadrupole_coupling_size_MHz": 30.5, "highest_NQR_line_MHz": 6.51}, "O1": {"Vzz_1e21_V_per_m2": -2.23, "asymmetry": 0.71, "isotope": "17O", "quadrupole_coupling_size_MHz": 1.38, "highest_NQR_line_MHz": 0.383}, "O2": {"Vzz_1e21_V_per_m2": 1.88, "asymmetry": 0.76, "isotope": "17O", "quadrupole_coupling_size_MHz": 1.16, "highest_NQR_line_MHz": 0.32}, "O3": {"Vzz_1e21_V_per_m2": -1.12, "asymmetry": 0.44, "isotope": "17O", "quadrupole_coupling_size_MHz": 0.696, "highest_NQR_line_MHz": 0.202}}}, "measured": ["Measured on BaTiO3 (P4mm): quadrupole coupling 2.8 MHz (for Ba, for ¹³⁷Ba, at room temperature)."], "ground_state": {"method": "r²SCAN", "program": "dft", "energy_above_hull_meV_per_atom": 136, "magnetic_order": "none"}, "run_times": {"this_property": ["r²SCAN single point with electric field gradients (20 atoms, 128 k-points): 8 s on 16 vCPUs (AMD EPYC)."]}}